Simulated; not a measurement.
{"material": "amorphous Ta₈₂Zr₁₂Ti₆ oxide", "family": "optical oxide films and glasses", "design": {"base": "Ta", "second": "Ti", "second_percent": 6, "third": "Zr", "third_percent": 12, "fourth": null, "fourth_percent": 0}, "nominal_atomic_percent": {"O": 70.67, "Ta": 24.05, "Ti": 1.76, "Zr": 3.52}, "method": "One cell of this glass, which learned potentials quenched from the melt and DFT then relaxed. One cell's values scatter about the glass's. Springs kept the hot anions from pairing. So fast a quench leaves more disorder than a real glass has, and the composition may really crystallise or unmix. VASP then calculated the cells in r²SCAN+rVV10 at one k-point, without spin. A cell counts as relaxed if no force is over 0.15 eV/Å. A learned potential proposes how the ions follow a strain or a field, and directions in which it slides are pinned. That can leave one cell's modulus a fifth too high. The moduli are Voigt's averages, an upper bound. Neighbours are counted within 1.32 times the cation's usual distance to its three nearest anions, and their means are over the cations. The mean bond length averages each kind of bond's median. The formation energy is from the elements' crystals and molecules, whose runs had their own cutoff and k-meshes, with no correction. The electrons' responses are plain r²SCAN's. The spectrum is of independent electrons on a finer mesh, with the empty bands raised by HSE06's shift. Tauc's line is fitted where α is 30,000 to 200,000 per cm, and no gap is given where it ends well below the cells' lowest transitions. The index is at 633 nm, from ε∞ in a finite field, with that spectrum's dispersion.", "check_against_measurements": {"summary": "Against measurements on dense films and bulk glasses of oxides and oxynitrides, this method's mean error, and its root-mean-square error in a change, were: density 1% low and 5% (45 cases); Young's modulus 18% low and 21% (29 cases); index 1% high and 3% (34 cases); dielectric constant κ 3% low and 37% (76 cases); Tauc gap 13% low and 23% (31 cases, and 1 with no value). Over amorphous materials of all sorts, they were 1% high and 2% for 50 bond lengths, and 1% high and 13% for 53 coordination numbers. No formation energy or thermal conductivity was compared.", "properties": {"density": {"bar": "met", "least_change_taken_as_resolved": "12%"}, "Young's modulus": {"bar": "missed, with an error in a change of 21% (23% among films), against a bar of 11% and 64% for predicting no change", "least_change_taken_as_resolved": "26%"}, "refractive index": {"bar": "missed, with an error in a change of 4.1% among films, against a bar of 3.5% and 19% for predicting no change", "least_change_taken_as_resolved": "7%"}, "dielectric constant κ": {"bar": "missed, with an error in a change of 37% (45% among films), against a bar of 15% and 90% for predicting no change", "least_change_taken_as_resolved": "57%"}, "Tauc gap": {"bar": "missed, with an error in a change of 23%, against a bar of 9% and 39% for predicting no change", "least_change_taken_as_resolved": "26%"}, "mean bond length": {"bar": "missed, with an error in a change of 2.7% among films, against a bar of 2% and 22% for predicting no change", "least_change_taken_as_resolved": "4%"}, "mean coordination number": {"bar": "missed, with an error in a change of 13% (15% among films), against a bar of 10% and 69% for predicting no change", "least_change_taken_as_resolved": "17%"}}}, "atoms_in_the_cell": {"O": 72, "Ta": 24, "Ti": 2, "Zr": 4}, "density_g_per_cm3": 6.922, "youngs_modulus_gpa": 80.913, "mean_coordination": 5.667, "mean_bond_length_angstrom": 1.96, "formation_energy_ev_per_atom": -3.108, "bulk_modulus_gpa": 68.109, "shear_modulus_gpa": 31.073, "failures": [], "structure_from_the_learned_potential": {"cubic_cell_side_angstrom": 11.399, "positions_angstrom": {"O": [[8.008, 8.863, 9.229], [3.84, 4.231, 10.166], [6.505, 10.191, 10.976], [6.417, 5.175, 10.423], [6.01, 8.743, 7.177], [5.1, 3.183, 6.093], [6.192, 6.37, 5.365], [1.004, 4.201, 3.33], [6.209, 9.278, 4.519], [10.937, 6.413, 1.608], [8.534, 7.979, 2.46], [9.87, 9.867, 3.838], [8.274, 5.188, 6.727], [8.937, 4.644, 0.544], [10.674, 9.18, 8.047], [8.768, 3.884, 9.216], [7.373, 10.465, 2.527], [1.661, 10.313, 5.827], [3.916, 9.896, 1.135], [0.138, 7.488, 10.626], [6.774, 4.266, 4.106], [3.304, 9.054, 3.499], [9.065, 5.461, 3.472], [3.84, 0.169, 10.317], [2.039, 6.967, 2.536], [8.673, 7.076, 11.275], [6.002, 10.907, 8.42], [4.415, 6.689, 0.299], [8.062, 10.359, 5.677], [10.222, 0.154, 1.861], [2.884, 2.362, 0.993], [5.91, 1.754, 3.5], [6.548, 0.826, 6.126], [4.287, 10.793, 5.63], [1.389, 10.776, 0.258], [0.914, 4.983, 10.734], [4.434, 8.923, 10.019], [0.397, 5.779, 7.626], [5.903, 7.184, 8.958], [5.462, 2.44, 8.972], [7.653, 1.406, 10.506], [6.992, 5.867, 1.874], [9.361, 6.287, 8.972], [8.858, 0.756, 7.967], [10.039, 9.884, 10.868], [2.353, 8.117, 0.404], [3.876, 3.774, 3.324], [1.538, 7.992, 7.077], [3.042, 6.494, 9.013], [1.939, 9.678, 9.153], [2.297, 5.627, 5.215], [3.491, 0.733, 3.343], [10.612, 2.062, 3.573], [10.716, 1.368, 10.655], [10.427, 4.463, 5.622], [5.333, 0.737, 1.077], [5.641, 8.445, 1.904], [1.662, 2.493, 9.768], [2.546, 4.207, 7.628], [1.126, 2.453, 5.886], [10.339, 0.416, 5.549], [5.498, 3.465, 1.4], [5.1, 5.125, 7.929], [3.874, 7.107, 6.551], [8.365, 2.355, 5.391], [8.469, 7.63, 5.066], [0.749, 0.343, 7.947], [10.902, 2.932, 8.1], [4.377, 6.264, 2.932], [2.369, 4.973, 1.23], [3.182, 1.763, 7.596], [1.146, 11.112, 3.45]], "Ta": [[5.945, 10.232, 1.348], [9.023, 6.276, 1.75], [7.973, 5.82, 5.047], [5.688, 4.855, 2.6], [3.726, 7.959, 1.823], [6.05, 10.293, 6.062], [2.579, 5.29, 3.404], [0.982, 9.712, 7.556], [8.123, 9.156, 3.891], [6.207, 9.138, 9.184], [2.991, 9.999, 10.713], [6.506, 2.452, 5.054], [10.998, 11.221, 0.216], [1.069, 6.533, 0.534], [0.057, 3.309, 4.658], [2.308, 3.692, 11.08], [4.657, 6.059, 9.983], [4.315, 1.988, 2.183], [1.309, 2.075, 7.886], [2.84, 10.597, 4.372], [10.794, 0.115, 3.71], [4.298, 3.332, 7.785], [2.208, 6.177, 7.254], [8.244, 5.375, 10.376]], "Ti": [[5.478, 6.762, 7.001], [8.669, 0.666, 6.227]], "Zr": [[9.219, 1.943, 9.479], [5.819, 0.836, 10.032], [9.89, 8.198, 9.663], [10.108, 4.772, 7.682]]}}, "structure_relaxed_by_dft": {"cubic_cell_side_angstrom": 11.262, "positions_angstrom": {"O": [[8.07, 8.9, 8.945], [3.691, 4.256, 9.783], [6.54, 9.977, 10.77], [5.881, 5.204, 10.777], [5.939, 8.353, 7.138], [5.2, 3.12, 6.177], [6.02, 5.896, 4.928], [0.766, 4.06, 3.508], [6.287, 8.874, 4.553], [10.842, 6.091, 1.358], [8.758, 7.769, 2.426], [9.923, 9.539, 3.915], [7.717, 5.486, 6.798], [8.516, 4.558, 0.436], [10.667, 9.176, 7.694], [8.26, 4.039, 9.075], [7.331, 10.129, 2.524], [1.892, 10.689, 5.769], [3.946, 9.863, 1.2], [0.161, 7.558, 10.5], [6.997, 3.857, 4.228], [3.346, 8.904, 3.524], [9.365, 4.863, 3.385], [3.981, 0.032, 10.214], [1.914, 6.855, 2.386], [8.285, 6.996, 0.077], [5.887, 10.555, 8.223], [3.473, 6.412, 0.213], [8.106, 10.055, 5.683], [10.133, 11.04, 1.802], [3.307, 2.412, 0.801], [5.889, 1.483, 3.664], [6.724, 0.664, 6.3], [4.521, 10.66, 5.417], [1.469, 10.923, 0.051], [1.143, 5.105, 10.378], [4.431, 8.434, 9.995], [0.184, 6.038, 7.433], [6.269, 6.899, 9.151], [5.2, 2.311, 8.868], [7.537, 1.478, 10.411], [7.117, 5.818, 2.533], [9.082, 6.42, 9.016], [8.971, 0.898, 8.025], [10.017, 10.045, 10.368], [2.18, 8.372, 0.537], [3.817, 3.815, 3.484], [1.694, 8.18, 6.682], [2.938, 6.595, 8.665], [2.064, 9.647, 8.919], [2.031, 5.748, 5.019], [3.461, 0.877, 3.255], [10.38, 1.821, 3.389], [10.491, 1.701, 10.86], [9.666, 4.54, 5.732], [5.523, 0.667, 1.072], [5.549, 8.116, 1.59], [1.594, 2.482, 9.608], [2.367, 4.304, 7.403], [0.363, 2.736, 5.855], [10.44, 0.191, 5.529], [5.713, 3.509, 1.859], [5.057, 5.141, 7.948], [3.964, 6.748, 6.303], [8.527, 2.109, 5.358], [8.459, 7.274, 4.918], [0.649, 0.549, 7.846], [10.665, 3.266, 8.305], [4.199, 6.222, 2.842], [1.977, 4.593, 1.355], [2.951, 1.914, 7.266], [1.248, 10.763, 3.271]], "Ta": [[5.954, 9.959, 1.277], [8.988, 6.006, 1.674], [8.056, 5.463, 4.935], [5.613, 4.939, 3.127], [3.592, 7.927, 1.876], [6.148, 9.989, 6.077], [2.375, 5.105, 3.264], [1.092, 9.872, 7.33], [8.165, 8.859, 3.841], [6.268, 8.845, 9.102], [2.929, 9.853, 10.604], [6.55, 2.216, 5.175], [10.892, 11.24, 0.14], [1.196, 6.503, 0.42], [10.58, 3.389, 4.393], [2.312, 3.635, 10.861], [4.41, 6.244, 9.819], [4.588, 1.974, 2.107], [1.114, 2.331, 7.639], [2.983, 10.61, 4.247], [10.774, 11.189, 3.641], [4.135, 3.387, 7.745], [2.023, 6.28, 6.931], [7.656, 5.518, 10.267]], "Ti": [[5.596, 6.439, 6.68], [8.818, 0.502, 6.307]], "Zr": [[9.102, 2.223, 9.504], [5.843, 0.733, 9.795], [9.961, 8.258, 9.329], [9.73, 4.996, 7.731]]}}, "run_times": ["melt and quench on the learned potential PET-MAD-S 1.6 (with VASP's single points, to correct its pressure), 6 runs (99 to 102 atoms): 5,845 to 11,204 s each on 4 vCPUs (AMD EPYC, Intel Xeon).", "r²SCAN+rVV10 relaxation in VASP, 6 runs (99 to 102 atoms): 646 to 1,831 s each on 16 vCPUs (AMD EPYC).", "r²SCAN response to a field in VASP, 4 runs (99 to 102 atoms): 1,673 to 3,902 s each on 16 vCPUs (AMD EPYC, Intel Xeon).", "r²SCAN+rVV10 force constants in VASP, 4 runs (99 to 102 atoms): 737 to 1,228 s each on 16 vCPUs (AMD EPYC, Intel Xeon).", "r²SCAN+rVV10 elastic constants in VASP, 6 runs (99 to 102 atoms): 1,266 to 1,520 s each on 16 vCPUs (AMD EPYC, Intel Xeon).", "HSE06 levels in VASP, 4 runs (99 to 102 atoms): 337 to 369 s each on 16 vCPUs (AMD EPYC, Intel Xeon).", "r²SCAN optical spectrum in VASP, 4 runs (99 to 102 atoms): 580 to 1,380 s each on 16 vCPUs (AMD EPYC, Intel Xeon).", "r²SCAN response to a field in VASP (again, by damped steps, as the Born charges had missed their sum rule) (102 atoms): 5,883 s on 16 vCPUs (AMD EPYC)."]}